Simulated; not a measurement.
{"formula": "C25H30Ag2B2F8N10O2", "space_group": "P1", "property": "Bader charges", "method": {"name": "r²SCAN+rVV10, with Bader's analysis of the density", "program": "our DFT code", "known_error": "In our tests on over 100 crystals, our DFT code's and VASP's mean charges of an element differed by 0.01 e in the median, and by about 0.3 e at most, in perchlorates, where our DFT code's match a calculation with all the electrons."}, "notes": ["Sites are numbered by element in the order of the structure's list, and are given only where an element's atoms differ by 0.05 e or more.", "A Bader charge is not an oxidation state: in a salt it's usually smaller, and in an alloy it also counts how the atoms share the space.", "Our own script averages the atoms' charges, and gives any maximum of the density on a bond between two like atoms of a non-metal or metalloid to those atoms.", "The remaining notes are on the crystal's structure and ground state.", "r²SCAN+rVV10 puts Cu's and Ag's filled d levels too high, so such a compound's gap is typically 0.6 to 1.1 eV too narrow, and can close."], "caution": "The crystal's structure or ground state is in some doubt; see the notes after the results.", "values": {"mean_charges_e": {"Ag": 0.69, "B": 2.52, "C": 0.41, "O": -1.17, "N": -1.12, "H": 0.13, "F": -0.87}, "charges_of_unlike_sites_e": {"C1": 0.55, "C2": 0.64, "C3": 0.63, "C4": 0.55, "C5": 0.53, "C6": 0.57, "C7": 0.28, "C8": -0.04, "C9": 0.99, "C10": 0.05, "C11": -0.02, "C12": -0.04, "C13": 0.99, "C14": -0.01, "C15": 1.18, "C16": 0.04, "C17": 1.0, "C18": -0.05, "C19": -0.03, "C20": -0.04, "C21": 0.32, "C22": 0.56, "C23": 0.98, "C24": 0.05, "C25": 0.52, "N1": -1.37, "N2": -0.8, "N3": -1.3, "N4": -1.31, "N5": -0.79, "N6": -1.37, "N7": -0.81, "N8": -1.3, "N9": -1.31, "N10": -0.83, "H1": 0.09, "H2": 0.13, "H3": 0.06, "H4": 0.11, "H5": 0.14, "H6": 0.05, "H7": 0.08, "H8": 0.05, "H9": 0.11, "H10": 0.09, "H11": 0.63, "H12": 0.11, "H13": 0.08, "H14": 0.05, "H15": 0.14, "H16": 0.15, "H17": 0.08, "H18": 0.1, "H19": 0.11, "H20": 0.06, "H21": 0.11, "H22": 0.06, "H23": 0.11, "H24": 0.07, "H25": 0.1, "H26": 0.14, "H27": 0.06, "H28": 0.62, "H29": 0.04, "H30": 0.13}, "mean_basin_volumes_Å3": {"Ag": 20.3, "B": 1.0, "C": 9.0, "O": 16.0, "N": 13.2, "H": 5.5, "F": 16.4}}, "structure": {"cell": {"a": 7.798, "b": 8.133, "c": 12.384, "alpha": 80.3, "beta": 76.36, "gamma": 76.22}, "sites": [["Ag", "1a", -0.0028, 0.0038, 0.0013], ["Ag", "1a", 0.291, 0.6407, 0.1273], ["B", "1a", 0.4566, 0.0604, 0.4132], ["B", "1a", 0.9485, 0.5395, 0.6298], ["C", "1a", 0.0018, 0.5403, 0.0147], ["C", "1a", 0.1344, 0.1111, 0.7398], ["C", "1a", 0.1248, 0.6088, 0.919], ["C", "1a", 0.2585, 0.168, 0.7891], ["C", "1a", 0.2959, 0.1958, 0.0728], ["C", "1a", 0.3406, 0.2128, 0.9474], ["C", "1a", 0.3962, 0.704, 0.7358], ["C", "1a", 0.4023, 0.2318, 0.7189], ["C", "1a", 0.4034, 0.5754, 0.3767], ["C", "1a", 0.4597, 0.5686, 0.4801], ["C", "1a", 0.4868, 0.2793, 0.8832], ["C", "1a", 0.5178, 0.2876, 0.7675], ["C", "1a", 0.5138, 0.7783, 0.8848], ["C", "1a", 0.6135, 0.8669, 0.1405], ["C", "1a", 0.6228, 0.8555, 0.0205], ["C", "1a", 0.6492, 0.8357, 0.8027], ["C", "1a", 0.7648, 0.9115, 0.8384], ["C", "1a", 0.7764, 0.3731, 0.0864], ["C", "1a", 0.7945, 0.3841, 0.1937], ["C", "1a", 0.8798, 0.4534, 0.9951], ["C", "1a", 0.9017, 0.0159, 0.6429], ["C", "1a", 0.9141, 0.4793, 0.2062], ["C", "1a", 0.9933, 0.9488, 0.2702], ["C", "1a", 0.9772, 0.9595, 0.3867], ["C", "1a", 0.93, 0.508, 0.3196], ["O", "1a", 0.3966, 0.2848, 0.1143], ["O", "1a", 0.8814, 0.3733, 0.4013], ["N", "1a", 0.0093, 0.94, 0.1763], ["N", "1a", 0.0135, 0.0366, 0.8048], ["N", "1a", 0.0162, 0.5547, 0.1187], ["N", "1a", 0.2294, 0.1584, 0.9011], ["N", "1a", 0.2589, 0.6597, 0.9365], ["N", "1a", 0.3605, 0.5819, 0.2929], ["N", "1a", 0.3864, 0.7125, 0.854], ["N", "1a", 0.4998, 0.7885, 0.9941], ["N", "1a", 0.7532, 0.9193, 0.9475], ["N", "1a", 0.8937, 0.986, 0.7627], ["H", "1a", 0.0268, 0.9412, 0.5997], ["H", "1a", 0.1047, 0.978, 0.4001], ["H", "1a", 0.0685, 0.5187, 0.3159], ["H", "1a", 0.0994, 0.6063, 0.8365], ["H", "1a", 0.1515, 0.1345, 0.6496], ["H", "1a", 0.1505, 0.2417, 0.0998], ["H", "1a", 0.3588, 0.8306, 0.6912], ["H", "1a", 0.3226, 0.0597, 0.104], ["H", "1a", 0.3558, 0.5301, 0.5491], ["H", "1a", 0.3055, 0.6264, 0.7282], ["H", "1a", 0.3845, 0.2473, 0.1942], ["H", "1a", 0.4219, 0.2343, 0.629], ["H", "1a", 0.5329, 0.645, 0.6976], ["H", "1a", 0.4923, 0.832, 0.1937], ["H", "1a", 0.4782, 0.6948, 0.4878], ["H", "1a", 0.5877, 0.4764, 0.4786], ["H", "1a", 0.573, 0.3238, 0.9237], ["H", "1a", 0.6315, 0.338, 0.7166], ["H", "1a", 0.6631, 0.8221, 0.716], ["H", "1a", 0.6187, 0.9956, 0.1516], ["H", "1a", 0.6803, 0.3039, 0.075], ["H", "1a", 0.7309, 0.7831, 0.1679], ["H", "1a", 0.7167, 0.3227, 0.2671], ["H", "1a", 0.7877, 0.9815, 0.6232], ["H", "1a", 0.8715, 0.4463, 0.9098], ["H", "1a", 0.8707, 0.0694, 0.4106], ["H", "1a", 0.8976, 0.1514, 0.6151], ["H", "1a", 0.9396, 0.3753, 0.4621], ["H", "1a", 0.8412, 0.6311, 0.3401], ["H", "1a", 0.9416, 0.8435, 0.4364], ["F", "1a", 0.059, 0.4218, 0.5571], ["F", "1a", 0.0569, 0.6304, 0.6609], ["F", "1a", 0.3396, 0.9939, 0.5061], ["F", "1a", 0.3562, 0.1329, 0.3287], ["F", "1a", 0.5253, 0.1862, 0.443], ["F", "1a", 0.5973, 0.9293, 0.3737], ["F", "1a", 0.8222, 0.6515, 0.5737], ["F", "1a", 0.8588, 0.451, 0.7248]], "relaxed_in": "r²SCAN+rVV10", "starting_structure": "a measured one from the Crystallography Open Database"}, "ground_state": {"method": "r²SCAN+rVV10", "program": "our DFT code", "energy_above_hull_meV_per_atom": 248, "magnetic_order": "none"}, "notes_on_the_results": {"notes": ["The remaining notes are on the crystal's structure and ground state.", "The crystal's relaxation moved far from the starting structure.", "Its volume ends 6% smaller than in the measured structure from which it began. The calculation leaves out thermal and zero-point expansion."]}, "run_times": {"this_property": ["Our DFT code, r²SCAN+rVV10 single point with Bader charges (79 atoms, 75 k-points): 68 s on 16 vCPUs (AMD EPYC)."]}}